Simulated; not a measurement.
{"formula": "MnCu3", "space_group": "I4/mmm", "property": "Bader charges", "method": {"name": "r²SCAN, with Bader's analysis of the density", "program": "our DFT code", "known_error": "In our tests on over 100 crystals, our DFT code's and VASP's mean charges of an element differed by 0.01 e in the median, and by about 0.3 e at most, in perchlorates, where our DFT code's match a calculation with all the electrons."}, "notes": ["A Bader charge is not an oxidation state: in a salt it's usually smaller, and in an alloy it also counts how the atoms share the space.", "Our own script averages the atoms' charges, and gives any maximum of the density on a bond between two like atoms of a non-metal or metalloid to those atoms.", "Electrons between the atoms, as in an electride, count as an atom's unless the density has a maximum there.", "The remaining notes are on the crystal's structure and ground state.", "r²SCAN can give a metal moments that are too large, or that the real one lacks, and can choose the wrong order."], "values": {"mean_charges_e": {"Mn": 0.68, "Cu": -0.23}, "mean_basin_volumes_Å3": {"Mn": 11.2, "Cu": 12.7}}, "structure": {"cell": {"a": 3.67, "c": 14.676}, "sites": [["Mn", "4e", 0, 0, 0.1256], ["Cu", "4c", 0, 0.5, 0], ["Cu", "4d", 0, 0.5, 0.25], ["Cu", "4e", 0, 0, 0.3758]], "relaxed_in": "r²SCAN", "starting_structure": "a calculated one from the Alexandria database"}, "ground_state": {"method": "r²SCAN", "program": "our DFT code", "energy_above_hull_meV_per_atom": 25, "magnetic_order": "antiferromagnetic"}, "run_times": {"this_property": ["Our DFT code, r²SCAN single point with Bader charges (16 atoms, 484 k-points, spin-polarised): 46 s on 16 vCPUs (AMD EPYC)."]}}